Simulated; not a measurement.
{"formula": "Ca4P6N12S", "space_group": "I-43m", "property": "Seebeck coefficient against doping and temperature", "of": {"carriers": "holes"}, "method": {"name": "Boltzmann equation at a constant relaxation time, on HSE06's bands with spin–orbit coupling, as our own script fitted them to its levels and r²SCAN's", "program": "The DFT code and BoltzTraP2 26.3.1", "known_error": "In our only tests with gaps over 1 eV in r²SCAN, on three oxides and TiCoSb, whose gaps reach 2.2 eV, it fell short of all 14 measured coefficients, typically by a third."}, "notes": ["BoltzTraP2 interpolated the bands from 43 k-points that symmetry leaves distinct, and misses further points near the edges by about 2 meV.", "Each mass is that of one parabolic band with as many holes and the same conductivity or Seebeck coefficient.", "While one sign of carrier conducts, the coefficient depends on how the relaxation time changes with energy, and not on its length. The second set of values has scattering in proportion to the density of states, which in doped crystals missed measurements by more, nearly always falling short, and sometimes had the wrong sign.", "Doping only moves the Fermi level in the static crystal's bands, which is crude at 10²¹ per cm³. Phonon drag and polarons are left out, and whether the crystal can be so doped or so heated isn't calculated.", "The remaining notes are on the crystal's structure and ground state.", "The gap in r²SCAN is typically 20 to 30% too narrow, by our tests."], "caution": "Some of these results are doubtful; see the notes after them.", "values": {"net_doping_per_cm3": [1e+18, 1e+19, 1e+20, 1e+21], "seebeck_coefficient_microvolt_per_K": {"300 K": [712, 514, 319, 145], "600 K": [797, 599, 401, 208], "900 K": [829, 631, 433, 235]}, "seebeck_coefficient_with_scattering_by_density_of_states_microvolt_per_K": {"300 K": [638, 440, 248, 94], "600 K": [770, 572, 376, 201], "900 K": [827, 629, 432, 241]}, "conductivity_over_relaxation_time_1e18_per_ohm_m_s": {"300 K": [0.0091, 0.09, 0.89, 7.9], "600 K": [0.0071, 0.071, 0.71, 6.6], "900 K": [0.0062, 0.062, 0.62, 5.9]}, "fermi_level_below_the_valence_band_top_eV": {"300 K": [-0.15, -0.09, -0.03, 0.05], "600 K": [-0.36, -0.24, -0.12, 0.01], "900 K": [-0.59, -0.41, -0.23, -0.04]}, "conductivity_mass_in_electron_masses": {"300 K": [3.1, 3.1, 3.2, 3.6], "600 K": [4.0, 4.0, 4.0, 4.2], "900 K": [4.5, 4.5, 4.6, 4.7]}, "seebeck_mass_in_electron_masses": {"300 K": [5.4, 5.5, 5.5, 5.8], "600 K": [5.2, 5.2, 5.2, 5.1], "900 K": [4.5, 4.5, 4.5, 4.3]}, "highest_power_factor_over_relaxation_time_1e10_W_per_m_K2_s": {"300 K": 17, "600 K": 29, "900 K": 33}, "doping_at_that_power_factor_per_cm3": {"300 K": 1e+21, "600 K": 1e+21, "900 K": 1e+21}, "seebeck_coefficient_at_that_power_factor_microvolt_per_K": {"300 K": 148, "600 K": 208, "900 K": 235}, "gap_of_these_bands_eV": 5.5}, "structure": {"cell": {"a": 8.662}, "sites": [["Ca", "8c", 0.1802, 0.1802, 0.1802], ["P", "12d", 0.25, 0.5, 0], ["N", "24g", 0.1503, 0.1503, 0.4497], ["S", "2a", 0, 0, 0]], "relaxed_in": "r²SCAN", "starting_structure": "a guess, made by putting other elements into another crystal's structure, and relaxing or resizing it with learned potentials"}, "ground_state": {"method": "r²SCAN", "program": "dft", "energy_above_hull_meV_per_atom": 1, "magnetic_order": "none"}, "notes_on_the_results": {"notes": ["The bands are r²SCAN's, corrected by a fit to HSE06's own levels at 46 k-points. Near the edges the fit misses a point that is left out of it by about 13 meV, on average.", "The bands have a gap of 5.50 eV, against a gap of 4.70 eV in r²SCAN with spin–orbit coupling.", "Within 0.3 eV of their top, the valence bands have maxima at H (one valley, shared by 3 bands). Valleys with a barrier of under 15 meV between them count as one.", "The highest power factor is sought among the dopings of 10¹⁷ to 10²¹ per cm³ that give the coefficient the carriers' own sign, and leave the Fermi level within 0.5 eV of the gap. At 600 and 900 K it is still rising at one of those limits."]}, "run_times": {"this_property": ["r²SCAN+SOC single point with band energies, 6 runs (23 atoms, 3×3×3 k-mesh): from 9 s (bands at 8 k-points) to 48 s (bands at 49 k-points) on 16 vCPUs (AMD EPYC), summing to 1.9 min.", "Gaussian-process model of a hybrid's correction to the bands, 4 runs: 1 to 2 s each on 4 vCPUs (Intel Xeon), summing to 7 s.", "HSE06+SOC single point with band energies, 6 runs (23 atoms, 3×3×3 k-mesh, light settings): from 81 s (bands at 6 k-points) to 99 s (bands at 9 k-points) on 32 vCPUs (AMD EPYC), summing to 8.9 min.", "BoltzTraP2, band interpolation and Boltzmann transport (23 atoms, 32 bands, 43 irreducible k-points): 8 s on 4 vCPUs (Intel Xeon).", "BoltzTraP2, band interpolation and search for valleys (23 atoms, 32 bands, 43 irreducible k-points): 3 s on 4 vCPUs (Intel Xeon).", "Together these used 5.3 vCPU-hours."]}}